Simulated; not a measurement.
{"formula": "BaAg2CrSe4", "space_group": "I222", "property": "relaxed structure and formation energy", "method": {"name": "r²SCAN+rVV10", "program": "dft", "known_error": "On compounds with a large volume per atom in our tests, it missed measured formation enthalpies by 0.06 eV per atom and volumes by 1.7% on average. Its competing phases and elements may have used one too. Put on one zero, their energies agreed within 0.13 meV per atom in nine of ten, but about one magnetic run in fifty ended in another state."}, "notes": ["A learned potential took the relaxation's first steps, and DFT finished it. No distortion of lower symmetry was looked for, except any that an order of spins or orbitals brings, so the crystal may be unstable against one.", "The hull is built from a list of measured and predicted phases of these elements, in the same method. Most of those were relaxed by a learned potential and then loosely by DFT, which in a few left the potential's cell as it was.", "In our tests the cohesive energies of 22 transition metals missed by 0.4 eV per atom on average, and a compound carries its elements' errors in proportion.", "The states at the Fermi level are averaged over about 0.1 eV.", "Our list of phases has no other structure of this formula, so none was compared.", "Without a U, r²SCAN+rVV10 can turn an insulating sulfide or selenide with moments into a metal, as r²SCAN did GaV₄S₈ in our tests, though most such metals had no gap in HSE06 either.", "r²SCAN+rVV10 can give a metal moments that are too large, or that the real one lacks, and can choose the wrong order."], "values": {"formation_energy_eV_per_atom": -0.823, "energy_above_hull_meV_per_atom": 103, "cohesive_energy_eV_per_atom": 3.71, "band_gap_eV": 0.0, "states_at_fermi_level_per_eV_per_atom": 0.15, "unenhanced_sommerfeld_coefficient_mJ_per_K2_per_mol_of_atoms": 0.36, "density_g_per_cm3": 5.8, "volume_Å3_per_atom": 25.79, "magnetic_order": "ferromagnetic", "kind_of_order_is_decided_in_this_method": true, "net_moment_μB_per_formula_unit": 2.04, "dimensions_of_bonding": 3, "is_polar": false, "nearest_neighbours_Å": {"Cr–Se": 2.33, "Ag–Se": 2.57, "Ba–Se": 3.37}, "neighbours": {"Ag": "4 Se (2 at 2.57 and 2 at 2.90 Å, the nearest two 175° apart) and 1 Ag at 2.92 Å [AgSe₄, with angles of 87, 95, 125 and 175°]", "Ba": "8 Se (4 at 3.37 and 4 at 3.39 Å) [BaSe₈ triangular dodecahedron]", "Cr": "4 Se at 2.33 Å [CrSe₄ tetrahedron, angles 104 to 114°]", "Se": "1 Cr at 2.33 Å, 2 Ag at 2.57 and 2.90 Å and 2 Ba at 3.37 and 3.39 Å"}, "shortest_distances_of_other_pairs_Å": {"Ag–Cr": 3.7, "Ag–Ba": 3.95}, "lowest_mixture_of_other_formulas": [{"formula": "BaAg2Se2", "space_group": "Pnma", "share_of_atoms": 0.491, "formation_energy_eV_per_atom": -1.047, "structure_is_by_analogy": true}, {"formula": "AgCr2Se4", "space_group": "Fd-3m", "share_of_atoms": 0.375, "formation_energy_eV_per_atom": -0.642, "structure_is_by_analogy": true}, {"formula": "BaSe3", "space_group": "P-42_1m", "share_of_atoms": 0.071, "formation_energy_eV_per_atom": -1.266, "structure_is_from": "the Materials Project"}, {"formula": "BaCr2Se4", "space_group": "Pmmn", "share_of_atoms": 0.062, "formation_energy_eV_per_atom": -1.29, "structure_is_by_analogy": true}], "energy_above_that_mixture_meV_per_atom": 103}, "structure": {"cell": {"a": 6.793, "b": 7.345, "c": 8.27}, "sites": [["Ag", "4i", 0, 0, 0.3236], ["Ba", "2b", 0.5, 0, 0], ["Cr", "2d", 0, 0.5, 0], ["Se", "8k", 0.1865, 0.3054, 0.1619]], "relaxed_in": "r²SCAN+rVV10", "before_relaxation": {"source": "a calculated one from the Open Quantum Materials Database", "space_group": "I222", "cell": {"a": 6.867, "b": 7.466, "c": 8.345}, "sites": [["Ag", "4i", 0, 0, 0.3168], ["Ba", "2b", 0.5, 0, 0], ["Cr", "2d", 0, 0.5, 0], ["Se", "8k", 0.186, 0.3097, 0.1617]]}}, "notes_on_the_results": {"notes": ["Through its 4 Se, Ag shares edges with 4 Ba, and corners with 4 Ag (Ag–Se–Ag 140°) and 4 Cr. Through its 8 Se, Ba shares edges with 8 Ag and 2 Cr, and corners with 8 Ba and 4 Cr. Through its 4 Se, Cr shares edges with 2 Ba, and corners with 8 Ag and 4 Ba.", "The formation energy is relative to fcc Ag, bcc Ba, antiferromagnetic bcc Cr and trigonal Se.", "It has no gap, as the valence and conduction bands overlap, by at least 0.26 eV."]}, "run_times": {"relaxation_and_ground_state": ["The learned potential PET-OMat, first guess at the structure, which DFT may not use (8 atoms): 10 s on 4 vCPUs (AMD EPYC).", "r²SCAN+rVV10 single point, 2 runs (8 atoms): 17 s (45 k-points, spin-polarised) and 17 s (6×6×6 k-mesh, light settings) on 4 vCPUs (AMD EPYC).", "r²SCAN+rVV10 single point, 10 runs (spin-polarised): from 11 s (8 atoms, 256 k-points, light settings) to 96 s (32 atoms, 64 k-points, light settings) on 16 vCPUs (AMD EPYC), summing to 5.9 min.", "r²SCAN+rVV10 relaxation, 2 runs (8 atoms, spin-polarised): 13 s (96 k-points, 5 steps) and 20 s (192 k-points, 3 steps) on 16 vCPUs (AMD EPYC).", "r²SCAN+rVV10 single point with band energies, 4 runs (8 atoms, 8×8×8 k-mesh, spin-polarised): from 28 s (bands at 11 k-points) to 57 s (bands at 176 k-points) on 16 vCPUs (AMD EPYC), summing to 2.5 min.", "Together these used 2.4 vCPU-hours."]}}